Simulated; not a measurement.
{"formula": "Cs2Rb2CdAs2", "space_group": "R-3m", "property": "relaxed structure and formation energy", "method": {"name": "r²SCAN+rVV10", "program": "dft"}, "notes": ["A learned potential took the relaxation's first steps, and DFT finished it. No distortion of lower symmetry was looked for, except any that an order of spins or orbitals brings, so the crystal may be unstable against one.", "The hull is built from a list of measured and predicted phases of these elements, in the same method. Most of those were relaxed by a learned potential and then loosely by DFT, which in a few left the potential's cell as it was.", "The formation energy is relative to bcc Cs, bcc Rb, hcp Cd and grey As.", "Our list of phases has no other structure of this formula, so none was compared."], "caution": "Some of these results are doubtful; see the notes after them.", "values": {"formation_energy_eV_per_atom": -0.535, "energy_above_hull_meV_per_atom": 0, "cohesive_energy_eV_per_atom": 2.06, "band_gap_eV": 0.78, "gap_is_direct": false, "least_direct_gap_eV": 1.02, "density_g_per_cm3": 3.72, "volume_Å3_per_atom": 44.6, "magnetic_order": "none", "dimensions_of_bonding": 3, "is_polar": false, "nearest_neighbours_Å": {"Cd–As": 2.48, "Cs–As": 3.61, "Rb–As": 3.63}, "neighbours": {"Cs": "4 As (1 at 3.61 and 3 at 3.72 Å) [CsAs₄ tetrahedron]", "Rb": "3 As at 3.63 Å [RbAs₃, with angles of 113°]", "Cd": "2 As at 2.48 Å (180° apart)", "As": "1 Cd at 2.48 Å, 4 Cs (1 at 3.61 and 3 at 3.72 Å) and 3 Rb at 3.63 Å [AsCdCs₄Rb₃ cube]"}, "shortest_distances_of_other_pairs_Å": {"Rb–Cd": 3.81}, "lowest_mixture_of_other_formulas": [{"formula": "Cs4CdAs2", "space_group": "R-3m", "share_of_atoms": 0.5, "formation_energy_eV_per_atom": -0.556, "structure_is_by_analogy": true}, {"formula": "Rb4CdAs2", "space_group": "R-3m", "share_of_atoms": 0.5, "formation_energy_eV_per_atom": -0.515, "structure_is_by_analogy": true}], "energy_above_that_mixture_meV_per_atom": 0}, "structure": {"cell": {"a": 6.061, "c": 29.439}, "sites": [["Cs", "6c", 0, 0, 0.2067], ["Rb", "6c", 0, 0, 0.3841], ["Cd", "3a", 0, 0, 0], ["As", "6c", 0, 0, 0.0841]], "relaxed_in": "r²SCAN+rVV10", "before_relaxation": {"source": "a calculated one from the Open Quantum Materials Database", "space_group": "R-3m", "cell": {"a": 6.194, "c": 29.687}, "sites": [["Cs", "6c", 0, 0, 0.2083], ["Rb", "6c", 0, 0, 0.3851], ["Cd", "3a", 0, 0, 0], ["As", "6c", 0, 0, 0.0848]]}}, "notes_on_the_results": {"notes": ["The relaxed crystal is itself among the listed phases, one from OQMD.", "No moments survive from a start with parallel spins.", "The band gap is indirect, from the zone-boundary point k = (0.5, 0, 0.5) to Γ. The least direct gap lies at Γ. Here k is in the reciprocal axes of the conventional cell.", "At its size, the gap in r²SCAN+rVV10 is typically 20 to 40% too narrow, by our tests, and can be under half the real one."], "on_the_method": {"known_error": "On compounds with a large volume per atom in our tests, it missed measured formation enthalpies by 0.06 eV per atom and volumes by 1.7% on average. Its competing phases and elements may have used any of our builds. Put on one zero, their energies agreed within 0.13 meV per atom in nine of ten, but about one magnetic run in fifty ended in another state."}}, "run_times": {"relaxation_and_ground_state": ["The learned potential PET-MAD, first guess at the structure, which DFT may not use (7 atoms): 10 s on 4 vCPUs (Intel Xeon).", "r²SCAN+rVV10 single point, 2 runs (7 atoms): 7 s (32 k-points, spin-polarised) and 8 s (200 k-points) on 4 vCPUs (AMD EPYC).", "r²SCAN+rVV10 relaxation (7 atoms, 64 k-points, 6 steps): 19 s on 4 vCPUs (AMD EPYC).", "r²SCAN+rVV10 relaxation (7 atoms, 108 k-points, 2 steps): 5 s on 16 vCPUs (AMD EPYC).", "r²SCAN+rVV10 single point with band energies, 2 runs (7 atoms, 108 k-points): 7 s (bands at 9 k-points) and 12 s (bands at 49 k-points) on 4 vCPUs (AMD EPYC).", "Together these used 5.5 vCPU-minutes."]}}